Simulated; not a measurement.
{"material": "W(110) on Ca-ended CaZrO₃(010) (orthorhombic perovskite structure)", "family": "metal films on oxides and halides", "design": {"metal": "W(110)", "substrate": "CaZrO3(010):Ca"}, "interface": "W(110) on Ca-ended CaZrO₃(010) (orthorhombic perovskite structure)", "metal_structure": "bcc", "model": "A clean film on a clean face, at 0 K. It is strained to a common cell with at least six of its atoms to a layer, and never to a smaller one or a multiple of that, even where the two lattices match, so it usually meets the face at many different sites. The work of adhesion is the work to part them, or twice the metal's surface energy if that is less. The contact angle follows from it by the Young–Dupré equation.", "method": "r²SCAN+rVV10 with PAW at 450 eV, in the DFT code. The learned potential PET-MAD searched for the face's reconstruction and the film's placing, and DFT relaxed the lowest that it found, with the ceramic's lower half held and the film's outer layers rigid. There is no dipole correction. Each material's crystal and surface energy, and an insulator's band edges, were calculated once beforehand, and aren't among this design's timed runs.", "check_against_measurements": {"summary": "The work of adhesion was compared with published wetting, mostly read at second hand (Harding 1970, Ogino 1973, Li 1992, Gladkikh 2015, and others). Nearly all is of liquid drops, whose works were divided by 0.78, the median ratio of the liquids' measured tensions to the calculated surface energies. On 46 pairs, changes were 0.73 J/m² off, against 0.84 for predicting none, but changes of substrate alone were no better than predicting none, and Fe, Co and Ni on silica came out about 1 J/m² too low. So the least change is supported only for a change of metal. A single contact angle, fitted to all pairs, does better, at 0.60. Pairs that reacted in the laboratory were left out, though some are allowed here, such as Ti on MgO. The angle was not scored, and the height and the barrier are unchecked. Three pairs that were found later, on Y₂O₃ and BaTiO₃, were missed by 0.4 to 0.6 J/m², and leave those figures nearly as they are. Only 16 of the listed crystals were compared, so the rest are unchecked, as are films of Sb, Bi and compounds.", "properties": {"work of adhesion": {"bar": "missed, with an error in a change of 0.73 J/m² where at most 0.45 was allowed, and 73% of signs right where 80% were needed", "least_change_taken_as_resolved": "0.8 J/m²"}}, "failed": {"a work of adhesion's change between two substrates": "an error in a change of 0.68 J/m², against a bar of 0.45 and 0.60 for predicting no change"}}, "warnings": ["This face's ending names its highest atoms, or an ionic crystal's highest cation, which needn't make up its whole outer plane."], "work_of_adhesion_J_per_m2": 1.48, "work_to_part_J_per_m2": 1.48, "work_to_part_before_sides_relax_J_per_m2": 2.38, "work_to_part_by_PET_MAD_J_per_m2": 1.03, "given_back_as_sides_relax_J_per_m2": {"film": 0.57, "ceramic": 0.32}, "contact_angle_degrees": 128, "metal_surface_energy_J_per_m2": 3.91, "ceramic_surface_energy_mean_of_both_faces_J_per_m2": 1.48, "first_layer_above_highest_ceramic_atom_angstrom": 2.31, "first_layer_to_nearest_ceramic_atom": {"W–Ca": {"least_angstrom": 2.86, "mean_angstrom": 3.12, "film_atoms": 9, "film_atoms_near_the_least": 6, "near_means_within_angstrom": 0.35}, "W–O": {"least_angstrom": 2.06, "mean_angstrom": 2.94, "film_atoms": 9, "film_atoms_near_the_least": 4, "near_means_within_angstrom": 0.35}, "W–Zr": {"least_angstrom": 4.14, "mean_angstrom": 4.58, "film_atoms": 9, "film_atoms_near_the_least": 4, "near_means_within_angstrom": 0.35}}, "in_the_top_angstrom_of_a_cell_of_the_bare_face": "2 O and 2 Ca", "area_angstrom2": 64.1, "film_principal_strains": [0.0382, -0.0299], "angle_as_laid_between_film_shortest_in_plane_bond_and_face_shortest_repeat_degrees": 46.0, "k_mesh": [3, 3, 1], "electron_barrier_with_HSE06_edges_eV": 1.24, "ceramic_HSE06_gap_on_its_mesh_eV": 5.66, "barrier_range_over_the_middle_atoms_eV": 0.34, "barrier_definition": "The bulk's HSE06 conduction edge, lined up on the electrostatic potential at the slab's middle atoms, less the slab's r²SCAN+rVV10 Fermi level. The range is the span of those atoms' line-ups. That span is between single sites of a thin, relaxed slab, and isn't the mean's error. In 173 test designs the innermost atoms alone moved the mean by at most about 0.25 eV.", "bulk_HSE06_and_r2SCAN_edges_seconds_on_16_CPUs": 69, "crystals": ["CaZrO₃ is indexed in Pnma, with a = 5.755 Å, b = 7.991 Å, c = 5.565 Å, as DFT relaxed it. It started from the Crystallography Open Database's entry 1532747, which PET-MAD relaxed first."], "structure_relaxed_by_PET_MAD": {"cell_angstrom": [[5.565, 5.755, 0.0], [-5.565, 5.755, 0.0], [0.0, 0.0, 34.522]], "elements": ["Ca", "Ca", "Ca", "Ca", "O", "O", "O", "O", "O", "O", "O", "O", "Zr", "Zr", "Zr", "Zr", "O", "O", "O", "O", "Ca", "Ca", "Ca", "Ca", "O", "O", "O", "O", "O", "O", "O", "O", "Zr", "Zr", "Zr", "Zr", "O", "O", "O", "O", "Ca", "Ca", "Ca", "Ca", "O", "O", "O", "O", "O", "O", "O", "O", "Zr", "Zr", "Zr", "Zr", "O", "O", "O", "O", "Ca", "Ca", "Ca", "Ca", "O", "O", "O", "O", "O", "O", "O", "O", "Zr", "Zr", "Zr", "Zr", "O", "O", "O", "O", "W", "W", "W", "W", "W", "W", "W", "W", "W", "W", "W", "W", "W", "W", "W", "W", "W", "W", "W", "W", "W", "W", "W", "W", "W", "W", "W", "W", "W", "W", "W", "W", "W", "W", "W", "W"], "positions_angstrom": [[-2.73, 5.602, 19.611], [2.674, 5.311, 19.725], [-0.056, 8.453, 19.632], [0.106, 2.483, 19.692], [-1.987, 3.401, 19.997], [-2.362, 8.578, 19.922], [4.877, 5.752, 19.864], [-0.504, 6.166, 19.945], [1.709, 6.98, 18.37], [-3.962, 6.928, 18.24], [1.181, 9.844, 18.315], [1.107, 4.066, 18.332], [2.84, 8.666, 17.954], [2.75, 2.845, 17.819], [-5.634, 5.71, 17.935], [0.028, 5.799, 17.891], [-1.689, 4.705, 17.471], [3.806, 4.596, 17.434], [-1.051, 1.788, 17.509], [-1.049, 7.554, 17.464], [2.853, 6.074, 15.836], [-2.798, 6.003, 15.832], [-0.075, 3.184, 15.855], [-0.007, 8.913, 15.826], [2.272, 8.433, 15.929], [2.168, 2.604, 15.862], [-5.042, 5.475, 15.871], [0.601, 5.548, 15.901], [-1.09, 1.719, 14.346], [-1.093, 7.476, 14.339], [-1.677, 4.596, 14.35], [3.848, 4.599, 14.316], [-5.583, 5.741, 13.867], [-0.008, 5.753, 13.865], [2.802, 8.629, 13.864], [2.789, 2.865, 13.851], [1.083, 9.743, 13.472], [1.074, 4.002, 13.46], [1.71, 6.882, 13.483], [-3.861, 6.862, 13.459], [-2.859, 5.455, 11.866], [2.706, 5.455, 11.866], [0.076, 8.333, 11.866], [0.076, 2.578, 11.866], [-2.177, 3.12, 11.866], [-2.178, 8.875, 11.866], [4.96, 5.998, 11.866], [-0.605, 5.998, 11.866], [1.654, 6.937, 10.366], [-3.911, 6.937, 10.366], [1.128, 9.814, 10.365], [1.128, 4.059, 10.365], [2.785, 8.618, 9.888], [-2.78, 8.618, 9.888], [-0.002, 11.496, 9.888], [-0.002, 5.741, 9.888], [-1.665, 4.584, 9.385], [3.899, 4.584, 9.385], [-1.117, 1.706, 9.384], [-1.117, 7.461, 9.384], [2.939, 6.009, 7.749], [-2.625, 6.009, 7.749], [-0.157, 3.131, 7.749], [-0.157, 8.887, 7.749], [2.148, 8.412, 7.872], [2.148, 2.656, 7.872], [-4.93, 5.534, 7.872], [0.634, 5.534, 7.872], [-1.201, 1.574, 6.319], [-1.201, 7.33, 6.319], [-1.581, 4.452, 6.319], [3.983, 4.452, 6.319], [-5.436, 5.768, 5.963], [0.129, 5.768, 5.963], [2.654, 8.645, 5.963], [2.654, 2.89, 5.963], [1.073, 9.754, 5.5], [1.073, 3.999, 5.5], [1.71, 6.876, 5.5], [-3.855, 6.876, 5.5], [2.001, 11.509, 22.464], [0.743, 8.896, 22.475], [5.082, 12.035, 21.973], [0.156, 13.407, 22.531], [-1.011, 10.895, 22.282], [3.156, 14.078, 21.944], [3.706, 9.411, 22.016], [-3.046, 12.7, 22.475], [1.301, 15.912, 22.444], [3.523, 11.79, 24.499], [2.274, 9.231, 24.576], [1.019, 6.647, 24.567], [1.664, 13.709, 24.59], [0.406, 11.131, 24.578], [-0.839, 8.555, 24.497], [-0.22, 15.646, 24.555], [-1.452, 13.073, 24.578], [-2.66, 10.466, 24.533], [1.956, 11.46, 26.787], [0.72, 8.902, 26.787], [5.048, 12.099, 26.787], [0.102, 13.378, 26.787], [-1.135, 10.82, 26.787], [3.193, 14.018, 26.787], [3.811, 9.542, 26.787], [-2.99, 12.739, 26.787], [1.338, 15.936, 26.787], [3.502, 11.78, 29.022], [2.266, 9.222, 29.022], [1.029, 6.664, 29.022], [1.647, 13.698, 29.022], [0.411, 11.14, 29.022], [-0.826, 8.582, 29.022], [-0.208, 15.617, 29.022], [-1.444, 13.059, 29.022], [-2.681, 10.501, 29.022]]}, "structure_relaxed_by_DFT": {"cell_angstrom": [[5.565, 5.755, 0.0], [-5.565, 5.755, 0.0], [0.0, 0.0, 34.522]], "elements": ["Ca", "Ca", "Ca", "Ca", "O", "O", "O", "O", "O", "O", "O", "O", "Zr", "Zr", "Zr", "Zr", "O", "O", "O", "O", "Ca", "Ca", "Ca", "Ca", "O", "O", "O", "O", "O", "O", "O", "O", "Zr", "Zr", "Zr", "Zr", "O", "O", "O", "O", "Ca", "Ca", "Ca", "Ca", "O", "O", "O", "O", "O", "O", "O", "O", "Zr", "Zr", "Zr", "Zr", "O", "O", "O", "O", "Ca", "Ca", "Ca", "Ca", "O", "O", "O", "O", "O", "O", "O", "O", "Zr", "Zr", "Zr", "Zr", "O", "O", "O", "O", "W", "W", "W", "W", "W", "W", "W", "W", "W", "W", "W", "W", "W", "W", "W", "W", "W", "W", "W", "W", "W", "W", "W", "W", "W", "W", "W", "W", "W", "W", "W", "W", "W", "W", "W", "W"], "positions_angstrom": [[-2.716, 5.595, 19.567], [2.646, 5.29, 19.64], [-0.098, 8.498, 19.574], [0.104, 2.473, 19.635], [-1.97, 3.39, 19.911], [-2.389, 8.58, 19.878], [4.859, 5.564, 19.861], [-0.507, 6.192, 19.895], [1.727, 6.949, 18.294], [-3.976, 6.901, 18.217], [1.168, 9.812, 18.237], [1.081, 4.051, 18.291], [2.855, 8.655, 17.983], [2.73, 2.828, 17.786], [-5.644, 5.676, 17.914], [0.015, 5.802, 17.87], [-1.684, 4.693, 17.419], [3.784, 4.587, 17.407], [-1.051, 1.755, 17.511], [-1.071, 7.548, 17.428], [2.854, 6.096, 15.851], [-2.809, 5.984, 15.821], [-0.114, 3.199, 15.863], [0.018, 8.901, 15.822], [2.298, 8.444, 15.903], [2.126, 2.587, 15.838], [-5.06, 5.469, 15.864], [0.606, 5.558, 15.875], [-1.081, 1.733, 14.328], [-1.092, 7.493, 14.322], [-1.682, 4.612, 14.323], [3.829, 4.619, 14.299], [-5.589, 5.745, 13.868], [-0.003, 5.758, 13.866], [2.796, 8.632, 13.869], [2.779, 2.871, 13.859], [1.079, 9.75, 13.458], [1.075, 4.013, 13.426], [1.7, 6.898, 13.448], [-3.87, 6.866, 13.432], [-2.859, 5.455, 11.866], [2.706, 5.455, 11.866], [0.076, 8.333, 11.866], [0.076, 2.578, 11.866], [-2.177, 3.12, 11.866], [-2.178, 8.875, 11.866], [4.96, 5.998, 11.866], [-0.605, 5.998, 11.866], [1.654, 6.937, 10.366], [-3.911, 6.937, 10.366], [1.128, 9.814, 10.365], [1.128, 4.059, 10.365], [2.785, 8.618, 9.888], [-2.78, 8.618, 9.888], [-0.002, 11.496, 9.888], [-0.002, 5.741, 9.888], [-1.665, 4.584, 9.385], [3.899, 4.584, 9.385], [-1.117, 1.706, 9.384], [-1.117, 7.461, 9.384], [2.939, 6.009, 7.749], [-2.625, 6.009, 7.749], [-0.157, 3.131, 7.749], [-0.157, 8.887, 7.749], [2.148, 8.412, 7.872], [2.148, 2.656, 7.872], [-4.93, 5.534, 7.872], [0.634, 5.534, 7.872], [-1.201, 1.574, 6.319], [-1.201, 7.33, 6.319], [-1.581, 4.452, 6.319], [3.983, 4.452, 6.319], [-5.436, 5.768, 5.963], [0.129, 5.768, 5.963], [2.654, 8.645, 5.963], [2.654, 2.89, 5.963], [1.073, 9.754, 5.5], [1.073, 3.999, 5.5], [1.71, 6.876, 5.5], [-3.855, 6.876, 5.5], [1.994, 11.494, 22.384], [0.768, 8.907, 22.39], [5.107, 12.078, 21.948], [0.188, 13.417, 22.441], [-0.982, 10.92, 22.137], [3.152, 14.065, 21.933], [3.757, 9.459, 22.03], [-3.007, 12.731, 22.37], [1.327, 15.936, 22.369], [3.551, 11.809, 24.404], [2.308, 9.249, 24.481], [1.05, 6.673, 24.467], [1.692, 13.72, 24.495], [0.429, 11.145, 24.486], [-0.818, 8.577, 24.402], [-0.191, 15.661, 24.457], [-1.425, 13.077, 24.478], [-2.637, 10.494, 24.44], [1.985, 11.476, 26.69], [0.749, 8.918, 26.69], [5.077, 12.116, 26.69], [0.13, 13.395, 26.69], [-1.106, 10.837, 26.69], [3.222, 14.034, 26.69], [3.84, 9.558, 26.69], [-2.961, 12.755, 26.69], [1.367, 15.952, 26.69], [3.531, 11.796, 28.926], [2.295, 9.238, 28.926], [1.058, 6.68, 28.926], [1.676, 13.714, 28.926], [0.44, 11.156, 28.926], [-0.797, 8.598, 28.926], [-0.179, 15.633, 28.926], [-1.415, 13.075, 28.926], [-2.652, 10.517, 28.926]]}, "run_times": ["search of a film's placings with PET-MAD (116 atoms): 107 s on 16 vCPUs (AMD EPYC).", "r²SCAN+rVV10 relaxation of a slab, 5 runs (36 to 116 atoms): 46 to 773 s each on 16 vCPUs (AMD EPYC, Intel Xeon).", "r²SCAN+rVV10 levels of a slab (116 atoms): 80 s on 16 vCPUs (Intel Xeon)."]}